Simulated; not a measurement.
{"formula": "Mn3Pt12In", "space_group": "P4/mmm", "property": "orbital make-up of the electronic states", "method": {"name": "r²SCAN, with Löwdin's projections of the states", "program": "our DFT code", "known_error": "In our tests on 61 crystals, our DFT code and VASP agreed within 0.05 eV on a centre and 1 point on a share nine times in ten, but another choice of orbitals often changes a share by 10 to 60% of itself, and typically moves a centre by 0.1 eV, or by 0.3 for an early metal's d and 0.7 for a metal's p."}, "notes": ["Our DFT code projects the states on free atoms' orbitals, made orthogonal by Löwdin's method, and our own script averages over energy, so counts and shares are approximate.", "A shell's centre is the mean energy of the middle 80% of its filled states, over all its element's atoms, and its marks are the means around their 10% and 90% points. Its count includes its share of the bonds, so a formally empty shell has one too.", "Energies are from the Fermi level, and states are counted down to −12 eV, or −17 for In 5s and In 5p. A shell may have gaps between its marks, so its centre is a mean and needn't be a level. Weight in a distant band can pull a mark far out, and the centre too.", "Densities of states are of both spins, and are converged to about 5%, except beside narrow peaks and in dips. Those at the Fermi level are averaged over about 0.1 eV, so beside a steep edge they take in its tail.", "The rest of the states lies in shells that aren't named, such as most elements' outer s, or in no orbital, as between the atoms. Most metals' empty p shells aren't projected on, so their neighbours' counts and shares take in part of that weight.", "These states are calculated without spin–orbit coupling, which would split In 5p and Pt 5d.", "The remaining notes are on the crystal's structure and ground state.", "r²SCAN can give a metal moments that are too large, or that the real one lacks, and can choose the wrong order."], "values": {"filled_shells": {"Mn 3d": {"electrons_per_atom": 5.5, "centre_eV": -2.86, "lower_mark_eV": -5.2, "upper_mark_eV": -0.9}, "Pt 5d": {"electrons_per_atom": 9.0, "centre_eV": -3.39, "lower_mark_eV": -5.8, "upper_mark_eV": -1.0}, "In 5s": {"electrons_per_atom": 1.2, "centre_eV": -6.57, "lower_mark_eV": -9.4, "upper_mark_eV": -0.8}, "In 5p": {"electrons_per_atom": 2.1, "centre_eV": -4.79, "lower_mark_eV": -7.8, "upper_mark_eV": -1.5}}, "states_at_the_fermi_level_per_eV_per_atom": 0.75, "mean_states_per_eV_per_atom_in_ranges_from_the_fermi_level": {"−1.5 to 0 eV": 1.03, "−0.3 to 0 eV": 0.71, "0 to 0.3 eV": 0.67, "0 to 1.5 eV": 0.32}, "shares_at_the_fermi_level_percent": {"Pt 5d": 83, "Mn 3d": 5, "In 5s": 1, "In 5p": 1, "the rest": 11}, "states_at_the_fermi_level_per_eV_per_atom_of_its_element": {"Mn 3d": 0.19, "Pt 5d": 0.82, "In 5s": 0.11, "In 5p": 0.099}}, "structure": {"cell": {"a": 3.936, "c": 15.751}, "sites": [["Mn", "1a", 0, 0, 0], ["Mn", "2g", 0, 0, 0.2467], ["Pt", "1c", 0.5, 0.5, 0], ["Pt", "1d", 0.5, 0.5, 0.5], ["Pt", "2h", 0.5, 0.5, 0.2463], ["Pt", "4i", 0, 0.5, 0.1231], ["Pt", "4i", 0, 0.5, 0.3687], ["In", "1b", 0, 0, 0.5]], "relaxed_in": "r²SCAN", "starting_structure": "a calculated one from the Alexandria database"}, "ground_state": {"method": "r²SCAN", "program": "our DFT code", "energy_above_hull_meV_per_atom": 3, "magnetic_order": "ferromagnetic"}, "notes_on_the_results": {"notes": ["Within 1.5 eV of the Fermi level the density of states, per eV and atom and averaged over about 0.1 eV, is highest (1.45) at −0.85 eV. Within 1.5 eV of the Fermi level it is lowest (0.12) at +1.10 eV."]}, "run_times": {"this_property": ["Our DFT code, r²SCAN single point with density of states (16 atoms, 243 k-points, 1,445-point k-mesh for the density of states, spin-polarised): 2.1 min on 16 vCPUs (Intel Xeon)."]}}